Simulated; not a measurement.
{"material": "amorphous SiO₂/largely crystalline HfO₂ with an oxide layer of 75% Ce and 25% Eu", "family": "dipole layers between amorphous silica and largely crystalline hafnia", "design": {"dopant": "Eu", "codopant": "Ce", "share": 75}, "added_cations_1e14_per_cm2": {"Ce": 5.44, "Eu": 1.81}, "method": "Learned potentials made this structure. NEP89 quenched the two films, and PET-MAD relaxed them, and then, with every mass set to 25 u, melted the middle of the stack at 5000 K, held it at 3200 K for 4.5 ps, cooled it to 1400 K in 9 ps and then to 100 K, and relaxed it. r²SCAN in VASP at 420 eV (PAW, Γ point, dipole correction) then relaxed it for up to 12 steps, towards 0.12 eV/Å. Atoms tagged 0 stayed where the potentials put them, and those tagged 2 moved as one body. A threshold shift is the vacuum step of a blank, which is the same stack with a layer of HfO₂, less this stack's. The learned potential is poor for open 4f shells, so it melted Y in place of Eu, and only the DFT relaxation tells the two apart. There Eu is trivalent, with its 4f electrons held in the core, so their levels are left out of the gap. Our DFT code has no PAW file of Eu, Gd or Yb with 4f in the core, so VASP calculated these cells. The undoped ones are our DFT code's.", "check_against_measurements": "This method missed its check: for six elements, differences between mean shifts were 0.32 V off, where 0.25 was allowed and predicting no change gives 0.44. That supports a large change's direction, and not its size. The other quantities are unchecked. No measured shift was compared for Ce. No measured shift was compared for Eu.", "limits": "There is no silicon channel, gate metal or fixed charge, and the layer was put at the interface by hand. The potentials have no explicit long-range electrostatics. PET-MAD's energies favour large dipoles more than r²SCAN's do, so it probably exaggerates differences between layers. The slab's free faces can set its gap. The melt's height is fixed by an assumed volume for each oxide, which the added thickness mostly repeats.", "note": "This is one small glass. Its step scatters from glass to glass by 0.6 to 1.2 V, depending on the layer, so only the mean of many is a prediction. A state's shares are of its weight inside VASP's PAW spheres, and another division would give other shares.", "zero_of_the_shifts": "The blank only adds HfO₂ to HfO₂, which should shift nothing, yet its vacuum step lies 0.26 ± 0.05 V from that of the stack with no layer, for an unknown cause. So the zero of these shifts is unsure by about that much, and those from the blank were mostly more negative than the measured ones.", "threshold_shift_of_all_cells_V": {"mean": -0.483, "standard_error": 0.062, "cells": 123, "mean_from_the_stack_with_no_layer": -0.203}, "r2SCAN": {"vacuum_step_hafnia_less_silica_eV": -0.611, "slab_gap_eV": 0.815, "highest_filled_state_shares": {"Si": 0.0, "O": 0.95, "Hf": 0.05, "Ce": 0.0, "Eu": 0.0}, "lowest_empty_state_shares": {"Si": 0.0, "O": 0.01, "Hf": 0.0, "Ce": 0.98, "Eu": 0.0}, "threshold_shift_V": -1.241, "largest_force_left_eV_per_angstrom": 0.264, "dopants": {"Ce": {"effective_coordination_number": 5.38, "oxygen_bond_angstrom": 2.255, "share_of_its_oxygens_on_Si": 0.46, "share_of_its_oxygens_on_Hf": 0.61}, "Eu": {"effective_coordination_number": 5.91, "oxygen_bond_angstrom": 2.359, "share_of_its_oxygens_on_Si": 0.83, "share_of_its_oxygens_on_Hf": 0.33}}, "Si_O_Si_bridges": 39, "oxygens_on_one_Si": 18, "O_O_bonds": 0}, "structure_from_the_learned_potentials": {"cell_angstrom": [10.5, 10.5, 29.0], "elements": "Si Si Si O O O O O Si O O O O O O O O O Si O Si O O O Si O O O O O Si O Si O O Si Si O Si Si Si O O O Si O O O Si O O Si O Si Si O O O O O O O O Si O O O Si Si O Si Si Hf O O Hf Hf O Hf O O O O O O Hf O Hf O Hf Hf O O Hf Hf O O O O Hf O O Hf O O O O Hf Hf Hf O Hf O O O O O Hf O O O O O Hf O Hf Hf O Hf O O O Hf O Hf O O O O O Hf O O O O O O O O O Ce Eu O O O Ce Ce O O O O Ce Eu Ce O O Ce", "tags": "10100011001001011011010010101011010110001111011001101101000110010101100012212221222112122222121212221112112111221111212111212122111122222121112111111111111111111111111", "positions_angstrom": [[6.377, 9.155, 10.413], [5.356, 6.507, 5.66], [5.593, 1.468, 8.982], [4.18, 5.397, 5.499], [1.628, 4.806, 5.428], [1.114, 8.47, 7.594], [4.868, 2.203, 10.206], [5.126, 3.864, 12.135], [8.049, 5.33, 5.872], [6.78, 2.412, 8.325], [9.864, 1.92, 12.933], [6.089, 2.103, 5.808], [2.906, 4.525, 7.723], [1.704, 1.009, 9.95], [0.042, 10.028, 5.796], [7.916, 8.917, 10.832], [6.901, 5.527, 11.058], [6.75, 5.894, 5.067], [3.044, 5.567, 8.984], [5.534, 9.073, 11.8], [1.043, 8.726, 6.002], [5.665, 8.023, 9.471], [2.514, 9.02, 5.443], [9.442, 9.755, 8.128], [0.383, 1.754, 9.329], [4.476, 9.098, 7.346], [3.223, 1.934, 12.316], [7.927, 3.803, 6.38], [5.928, 1.35, 15.213], [8.487, 1.21, 6.577], [8.231, 4.58, 10.694], [3.104, 9.326, 10.772], [0.017, 8.71, 8.752], [1.664, 4.257, 11.914], [3.513, 2.834, 5.786], [4.669, 2.326, 11.814], [0.669, 9.369, 13.406], [0.571, 7.324, 5.342], [4.574, 1.642, 6.16], [4.758, 7.742, 8.18], [7.405, 8.344, 17.741], [9.599, 1.132, 10.068], [6.247, 0.1, 9.608], [7.258, 10.213, 13.736], [0.358, 5.767, 5.781], [0.474, 3.337, 9.673], [0.562, 9.152, 10.22], [5.62, 6.753, 7.243], [9.351, 6.058, 8.306], [1.621, 5.659, 9.791], [8.65, 4.874, 9.154], [4.083, 9.208, 5.766], [4.319, 5.27, 9.99], [0.752, 4.586, 10.674], [9.804, 0.37, 7.0], [9.722, 7.342, 9.215], [4.896, 7.964, 5.041], [0.142, 5.61, 7.401], [4.504, 1.344, 7.764], [0.672, 9.569, 15.016], [4.612, 6.289, 12.459], [0.369, 1.413, 7.704], [4.37, 0.25, 5.342], [5.261, 5.268, 11.344], [9.456, 5.36, 5.045], [3.522, 3.549, 14.421], [3.315, 7.041, 8.347], [1.756, 10.162, 10.829], [5.807, 0.381, 13.899], [8.207, 6.273, 7.192], [3.06, 4.377, 6.1], [7.349, 2.369, 6.789], [0.157, 7.769, 18.045], [9.962, 5.265, 23.903], [6.465, 8.072, 23.958], [8.244, 2.479, 19.727], [1.216, 9.223, 23.527], [9.964, 0.015, 23.904], [8.213, 3.973, 23.532], [8.935, 8.846, 17.365], [1.214, 7.754, 22.137], [1.212, 5.229, 21.945], [2.963, 5.266, 23.898], [1.192, 7.955, 12.826], [9.642, 4.057, 19.862], [2.964, 1.39, 22.428], [8.888, 6.982, 13.926], [8.216, 9.222, 23.532], [6.461, 2.823, 23.959], [6.463, 1.386, 22.434], [1.213, 3.974, 23.526], [8.211, 2.502, 22.145], [7.306, 4.198, 19.005], [2.965, 6.64, 22.428], [8.282, 5.754, 19.786], [4.722, 10.479, 21.946], [8.147, 1.694, 17.978], [2.965, 8.076, 23.954], [4.719, 5.23, 21.947], [4.714, 3.973, 23.529], [3.832, 4.993, 16.554], [6.023, 5.549, 15.104], [0.891, 2.99, 19.862], [8.214, 7.752, 22.142], [8.296, 3.996, 15.854], [4.63, 4.494, 19.051], [8.213, 5.226, 21.948], [3.077, 5.795, 18.468], [4.22, 5.454, 14.527], [2.554, 0.339, 18.759], [4.716, 7.754, 22.14], [9.962, 1.387, 22.431], [2.112, 7.356, 17.59], [2.81, 1.837, 20.33], [3.611, 7.387, 14.791], [6.512, 6.628, 20.385], [8.213, 10.477, 21.949], [7.655, 2.149, 16.174], [6.463, 5.264, 23.906], [0.864, 9.733, 18.093], [9.945, 1.561, 20.342], [1.099, 1.811, 18.176], [1.212, 10.479, 21.944], [9.509, 5.453, 15.121], [9.967, 8.075, 23.955], [5.004, 7.982, 19.859], [4.718, 9.223, 23.529], [1.212, 2.502, 22.137], [0.539, 0.574, 16.478], [4.833, 7.073, 18.01], [6.39, 1.867, 20.322], [1.775, 4.446, 18.931], [6.465, 6.637, 22.432], [4.714, 2.504, 22.139], [9.963, 6.638, 22.43], [6.464, 0.013, 23.907], [2.965, 0.016, 23.897], [10.17, 6.51, 16.593], [2.962, 2.826, 23.952], [3.309, 6.807, 20.221], [4.667, 2.752, 19.855], [3.819, 9.369, 18.991], [9.964, 2.825, 23.956], [9.932, 6.952, 19.757], [9.177, 0.793, 15.738], [4.107, 1.698, 18.264], [7.946, 3.112, 11.176], [5.894, 3.075, 16.896], [1.472, 10.465, 12.454], [9.604, 9.501, 12.963], [4.008, 8.641, 16.551], [8.523, 9.052, 15.032], [9.754, 5.218, 11.279], [6.605, 8.616, 16.33], [0.461, 4.454, 14.404], [6.132, 5.126, 17.228], [1.445, 2.765, 13.431], [4.518, 9.93, 14.19], [1.63, 1.867, 15.426], [2.91, 0.059, 16.734], [7.684, 6.704, 17.997], [3.854, 2.375, 16.168], [9.439, 7.613, 11.834], [3.739, 8.453, 12.652], [6.617, 8.948, 18.995], [5.78, 1.356, 12.558], [8.47, 1.042, 11.866]]}, "structure_after_r2SCAN": {"cell_angstrom": [10.5, 10.5, 29.0], "elements": "Si Si Si O O O O O Si O O O O O O O O O Si O Si O O O Si O O O O O Si O Si O O Si Si O Si Si Si O O O Si O O O Si O O Si O Si Si O O O O O O O O Si O O O Si Si O Si Si Hf O O Hf Hf O Hf O O O O O O Hf O Hf O Hf Hf O O Hf Hf O O O O Hf O O Hf O O O O Hf Hf Hf O Hf O O O O O Hf O O O O O Hf O Hf Hf O Hf O O O Hf O Hf O O O O O Hf O O O O O O O O O Ce Eu O O O Ce Ce O O O O Ce Eu Ce O O Ce", "tags": "10100011001001011011010010101011010110001111011001101101000110010101100012212221222112122222121212221112112111221111212111212122111122222121112111111111111111111111111", "positions_angstrom": [[6.412, 9.167, 10.376], [5.356, 6.507, 5.66], [5.602, 1.46, 8.969], [4.18, 5.397, 5.499], [1.628, 4.806, 5.428], [1.114, 8.47, 7.594], [4.911, 2.181, 10.217], [5.206, 3.894, 12.095], [8.049, 5.33, 5.872], [6.78, 2.412, 8.325], [10.002, 1.994, 12.898], [6.089, 2.103, 5.808], [2.906, 4.525, 7.723], [1.77, 1.016, 9.886], [0.042, 10.028, 5.796], [7.957, 8.918, 10.773], [6.953, 5.554, 11.033], [6.75, 5.894, 5.067], [3.058, 5.567, 8.977], [5.628, 9.161, 11.801], [1.043, 8.726, 6.002], [5.657, 8.019, 9.485], [2.514, 9.02, 5.443], [9.442, 9.755, 8.128], [0.426, 1.758, 9.313], [4.476, 9.098, 7.346], [3.365, 1.905, 12.376], [7.927, 3.803, 6.38], [6.127, 1.428, 15.211], [8.487, 1.21, 6.577], [8.281, 4.593, 10.703], [3.186, 9.338, 10.714], [0.017, 8.71, 8.752], [1.775, 4.247, 11.855], [3.513, 2.834, 5.786], [4.781, 2.342, 11.824], [0.826, 9.45, 13.376], [0.571, 7.324, 5.342], [4.574, 1.642, 6.16], [4.758, 7.742, 8.18], [7.621, 8.478, 17.695], [9.665, 1.122, 10.074], [6.265, 0.083, 9.546], [7.41, 10.257, 13.705], [0.358, 5.767, 5.781], [0.512, 3.339, 9.65], [0.617, 9.148, 10.205], [5.62, 6.753, 7.243], [9.351, 6.058, 8.306], [1.632, 5.677, 9.775], [8.682, 4.87, 9.158], [4.083, 9.208, 5.766], [4.352, 5.272, 9.963], [0.803, 4.572, 10.66], [9.804, 0.37, 7.0], [9.73, 7.342, 9.212], [4.896, 7.964, 5.041], [0.142, 5.61, 7.401], [4.504, 1.344, 7.764], [0.848, 9.713, 14.975], [4.679, 6.332, 12.413], [0.369, 1.413, 7.704], [4.37, 0.25, 5.342], [5.313, 5.297, 11.303], [9.456, 5.36, 5.045], [3.706, 3.627, 14.396], [3.315, 7.041, 8.347], [1.836, 10.172, 10.766], [5.971, 0.44, 13.913], [8.207, 6.273, 7.192], [3.06, 4.377, 6.1], [7.349, 2.369, 6.789], [0.39, 7.941, 17.965], [10.283, 5.444, 23.749], [6.786, 8.251, 23.804], [8.555, 2.64, 19.637], [1.536, 9.402, 23.373], [10.285, 0.194, 23.75], [8.533, 4.152, 23.378], [9.147, 9.028, 17.38], [1.535, 7.932, 21.982], [1.533, 5.408, 21.791], [3.283, 5.444, 23.744], [1.404, 8.033, 12.858], [9.92, 4.219, 19.715], [3.285, 1.569, 22.274], [9.029, 7.029, 13.896], [8.536, 9.401, 23.377], [6.781, 3.002, 23.805], [6.784, 1.565, 22.28], [1.534, 4.152, 23.372], [8.532, 2.681, 21.991], [7.529, 4.336, 18.952], [3.285, 6.818, 22.274], [8.564, 5.888, 19.678], [5.043, 10.658, 21.792], [8.474, 1.856, 17.894], [3.285, 8.254, 23.8], [5.04, 5.409, 21.793], [5.035, 4.152, 23.375], [4.013, 5.13, 16.48], [6.179, 5.626, 15.022], [1.191, 3.182, 19.742], [8.535, 7.931, 21.988], [8.509, 4.136, 15.835], [4.783, 4.567, 18.927], [8.534, 5.405, 21.794], [3.296, 5.937, 18.37], [4.371, 5.536, 14.494], [2.787, 0.466, 18.715], [5.037, 7.933, 21.986], [10.282, 1.566, 22.277], [2.364, 7.531, 17.487], [3.118, 2.028, 20.192], [3.791, 7.484, 14.744], [6.797, 6.795, 20.246], [8.534, 10.656, 21.795], [7.872, 2.289, 16.133], [6.784, 5.442, 23.751], [1.082, 9.888, 18.047], [10.279, 1.752, 20.198], [1.423, 1.97, 18.073], [1.533, 10.658, 21.79], [9.739, 5.563, 15.09], [10.288, 8.254, 23.8], [5.253, 8.115, 19.777], [5.038, 9.402, 23.375], [1.532, 2.681, 21.983], [0.719, 0.715, 16.459], [5.062, 7.192, 17.919], [6.714, 1.976, 20.186], [1.912, 4.667, 18.729], [6.786, 6.816, 22.278], [5.035, 2.683, 21.985], [10.284, 6.817, 22.276], [6.785, 0.192, 23.753], [3.286, 0.195, 23.743], [10.372, 6.752, 16.472], [3.282, 3.004, 23.798], [3.564, 6.938, 20.11], [4.997, 2.831, 19.708], [4.02, 9.474, 18.934], [10.285, 3.004, 23.802], [10.211, 7.096, 19.643], [9.396, 0.971, 15.653], [4.414, 1.709, 18.174], [8.005, 3.128, 11.193], [6.121, 3.184, 16.87], [1.573, 10.528, 12.376], [9.761, 9.542, 12.918], [4.221, 8.77, 16.494], [8.754, 9.12, 15.033], [9.82, 5.203, 11.269], [6.816, 8.712, 16.277], [0.682, 4.563, 14.383], [6.353, 5.268, 17.173], [1.575, 2.797, 13.403], [4.676, 10.001, 14.216], [1.853, 1.944, 15.399], [3.126, 0.143, 16.693], [7.923, 6.84, 17.907], [4.054, 2.494, 16.138], [9.501, 7.621, 11.784], [3.837, 8.51, 12.635], [6.804, 9.111, 18.91], [5.93, 1.413, 12.568], [8.559, 1.072, 11.888]]}, "run_times": ["melt and quench of 2 cells with the learned potential PET-MAD, 64 runs (167 atoms): 2,068 to 5,262 s each on 4 vCPUs (AMD EPYC, Intel Xeon).", "r²SCAN relaxation in VASP, 128 runs (167 atoms): 1,281 to 13,931 s each on 16 vCPUs (AMD EPYC, Intel Xeon).", "HSE06 single point in VASP, 4 runs (167 atoms): 1,666 to 3,541 s each on 16 vCPUs (AMD EPYC, Intel Xeon)."]}